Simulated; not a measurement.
{"subject": "Ge with As on 0.463% of the Ge sites (2.0×10²⁰ cm⁻³)", "series": ["Dopants on 0.463% of the Ge sites of Ge (2.0×10²⁰ cm⁻³)", "As in Ge"], "host": {"name": "Ge", "space_group": "Fd-3m", "conventional_vectors_ang": {"a": [5.676, 0.0, 0.0], "b": [0.0, 5.676, 0.0], "c": [0.0, 0.0, 5.676]}, "about": "Its lattice was relaxed beforehand in our DFT code, with r²SCAN. Its conduction edge is taken at L, whose valleys hold nearly all of its electrons, though at this lattice most of these methods put the valley at Γ a little lower.", "conduction_edge_at": "L", "valence_edge_at": "Γ"}, "cell": {"about": "One neutral dopant in a periodic cell with the undoped lattice, so the dopants form an ordered array, all of them substitutional, with no pairs, clusters or compensating defects. It doesn't show whether so much can be dissolved, or how much of it would be active in a real sample. In particular, one neutral dopant can't form a negative DX centre by taking another's electron.", "formula": "Ge215As", "nearest_dopants_apart_ang": 17.0, "vectors_ang": [[17.029, 0.0, 0.0], [0.0, 17.029, 0.0], [0.0, 0.0, 17.029]]}, "structure": {"method": "r²SCAN in VASP 6.6.1 (our patched build), on a k-mesh of 3×3×3, through Γ, with our own optimiser. PBEsol first relaxed 6 starts with no symmetry in a cell of 64 atoms: the dopant on its site, with its neighbours moved out or in, with a bond broken in either of two ways, and shaken. r²SCAN then relaxed the lowest few there, each with the symmetry that it nearly had, and the best once more with no symmetry and a bond stretched. The lowest, and up to three others that might be lower at this concentration, were then relaxed in this cell. A form with less symmetry is taken only if it's lower by about 0.03 eV. In r²SCAN, a dopant whose valence differs from the replaced atom's began with a moment, and unless one is given lost it, or was lower without it. A hybrid's own relaxation, which wasn't run, might trap a carrier that this leaves free.", "site": "Ge site, beside 4 Ge", "point_group": "-43m", "keeps_the_site's_symmetry": true, "dopant's_move_ang": 0.0, "bonds_ang": ["Ge 2.506", "Ge 2.506", "Ge 2.506", "Ge 2.506"], "the_replaced_atom's_bonds_ang": ["Ge 2.458", "Ge 2.458", "Ge 2.458", "Ge 2.458"], "atoms_near_the_dopant_ang": ["As 0.000 0.000 0.000", "Ge -1.447 -1.447 -1.447", "Ge -1.447 1.447 1.447", "Ge 1.447 -1.447 1.447", "Ge 1.447 1.447 -1.447", "Ge 0.019 2.846 2.846", "Ge -0.019 2.845 -2.845", "Ge -0.019 -2.845 2.846", "Ge 0.020 -2.845 -2.845", "Ge 2.846 0.019 2.846", "Ge 2.846 -0.020 -2.845", "Ge 2.846 2.846 0.019", "Ge 2.846 -2.845 -0.020", "Ge -2.845 -0.020 2.846", "Ge -2.845 0.019 -2.845", "Ge -2.845 2.845 -0.020", "Ge -2.845 -2.845 0.019"]}, "lattice_strain": {"no_result": "It's left out, as this cell's k-mesh is too coarse. "}, "bands": {"method": "Each method is a self-consistent run in VASP 6.6.1 (our patched build) on the structure above, with a Gaussian smearing of 0.08 eV and no spin–orbit coupling. Our own script unfolds its orbitals by projecting them on the host's Bloch states. A doped cell's band edge is where most of the weight of the host's edge state has gone, so the dopant's own states may lie in the gap beyond it. Where the dopant splits degenerate states, an edge or valley is the mean of those that fold onto one k-point of the cell. Changes are from the same cell with no dopant, and an edge's own shift is against the mean potential at the cores of the host's atoms beyond the dopant's neighbours. A share on an atom is that of the weight within all the atoms' spheres. Carriers count as free where over half of their orbital (or 35%, if that gives a whole number of them) lies on the host's few states nearest the edge, or nearly all on its nearest dozen, and the edge itself holds some. Two filled orbitals that share one such state evenly count as one. The plane waves reach 330 eV, with the PAW files As_GW and Ge_GW. The undoped host's Fermi surface for that many carriers comes from fine k-meshes of its primitive cell, in the same method, at 0 K, and gives the rigid bands' values. The unfolded band's shift and slope at 2 pairs of k-points then give the values with the dopant, and those with the same carriers in a uniform background in its place. Those points lie away from the array's Bragg planes, on HSE06's surface for the nearest of 0.5, 1, 2 or 3 carriers in the cell. An ordered array also slows an orbital just by mixing in the host's states that it folds nearby, as a random alloy wouldn't. So the slope is divided by that which the same mixture of up to 14 of the nearest would have in the rigid bands. The Fermi level and the edges keep the array's repulsion between those states, except among nearly level ones, whose mean is taken. The optical mass is ne²/ε₀ωp², with ωp unscreened, so a measured plasma edge lies lower by about √ε∞. It has no enhancement by phonons. None of these functionals has the carriers' dynamical screening, which narrows a real doped crystal's gap, and only the hybrid has part of their exchange. The absorption edge is the lowest vertical transition that the carriers don't block, whether or not it's allowed, with no excitons or band tails. The band that holds no carriers is taken to shift as its edge does. The array folds host states near the conduction edge onto each other, and the dopant's self-consistent potential mixes them. The scattering potential is the root-mean-square matrix element between those that first become nearly level, about 0.03 eV from the edge and 1.11 Å⁻¹ apart, times the cell's volume. Where a second band is nearly level at the same wavevector, the mean includes the element with it too, which may be zero by symmetry. In the Born approximation the rate of scattering between them goes as its square. It isn't a mobility, and says nothing of scattering between other states. It's left out where the dopant mixes them strongly with further levels.", "known_error": "The masses missed our check against measured plasma energies: for 10 pairs of host and dopant, HSE06's median error was 32%, and the meta-GGAs' 19 to 34%. In HSE06, Mo in In₂O₃ got no mass, and counts as a miss. P in Ge was within 1%, Sn in In₂O₃ about 10% too light, C in GaAs 45% too heavy, and Nb in SrTiO₃ 65% too light. Two labs' masses for Al in ZnO themselves differ by a factor of 1.8. The rise of the absorption edge, or of the Fermi level over the valence edge, missed our check: for 10 donors in oxides and GaN, HSE06's was always above the measured one, by a median of 0.24 eV, or 82%, and the meta-GGAs' by 0.23 to 0.29 eV. It had the right order in 39 of the 41 pairs of one lab's samples that differ by over 0.05 eV. The gap's narrowing by carriers missed our check: for Si in β-Ga₂O₃ and Zn in GaAs, HSE06 gave only about 12% of that inferred from measurements, and the meta-GGAs about 5%. In our tests on F in ZnO and Al in Si, a cutoff of 620 eV with finer grids moved the meta-GGAs' change of gap, Fermi level and mass by at most 1%. For Al in 54 atoms of Si, a finer k-mesh moved HSE06's by 3%, 1% and under 1%. The array's shape matters. For 147 dopants in two shapes of cell, scaled to one concentration, r²SCAN's change of gap differed by a median of 0.012 eV (28% of it), and for one in ten by over 0.04 eV, or more than its own size. Between two shapes of cell, for 120 donors and acceptors in r²SCAN, the dopant's effect on the Fermi level differed by a median of 0.006 eV (2% of its depth), and for one in ten by over 0.04 eV (9%). Its effect on the mass differed by under 4% of the mass for nine in ten. ", "r²SCAN, a meta-GGA": {"k_mesh": "3×3×3, through Γ", "spin": "It was run without spin.", "outcome": "Each dopant gives 1 free electron to the host's conduction band, or 2.0×10²⁰ cm⁻³.", "undoped_gap_eV": 0.448, "gap_change_eV": -0.016, "conduction_edge": {"shift_eV": -0.036, "weight_kept_percent": 98, "on_the_dopant_percent": 1.1, "split_between": [{"shift_eV": -0.1, "weight_percent": 23}, {"shift_eV": -0.016, "weight_percent": 75}]}, "valence_edge": {"shift_eV": -0.02, "weight_kept_percent": 100, "on_the_dopant_percent": 0.3}, "next_valleys": [{"band": "conduction", "at": "Γ", "from_the_edge_when_undoped_eV": -0.062, "change_eV": -0.033}, {"band": "conduction", "at": "0.81 of the way from Γ to X", "from_the_edge_when_undoped_eV": 0.346, "change_eV": 0.003}], "free_electrons": {"with_the_dopant": {"fermi_level_above_the_conduction_edge_eV": 0.2, "fermi_level_above_the_valence_edge_eV": 0.632, "absorption_edge's_rise_eV": 0.251, "optical_mass_in_electron_masses": 0.138, "unscreened_plasma_energy_eV": 1.42}, "undoped_in_a_uniform_background": {"gap_change_eV": -0.002, "fermi_level_above_the_conduction_edge_eV": 0.211, "absorption_edge's_rise_eV": 0.276, "optical_mass_in_electron_masses": 0.134, "unscreened_plasma_energy_eV": 1.44}, "undoped_with_rigid_bands": {"fermi_level_above_the_conduction_edge_eV": 0.211, "absorption_edge's_rise_eV": 0.278, "optical_mass_in_electron_masses": 0.134, "unscreened_plasma_energy_eV": 1.44, "states_at_the_fermi_level_per_eV_cm3": 1.6e+21}, "rigid_bands'_change_with_spin_orbit_coupling": {"fermi_level's_depth_eV": 0.0, "optical_mass_percent": 0}}, "band_at_the_fermi_surface": {"slope_over_the_undoped_band's": 0.97, "at_each_pair_of_k_points": [0.97, 0.97], "with_only_the_seven_nearest_put_down_to_the_array": 0.97, "with_the_array's_own_slowing": 0.95, "weight_kept_percent": 93, "on_the_dopant_percent": 2.0, "mostly_in_its_shell": "s", "on_the_replaced_atom_when_undoped_percent": 0.5}, "scattering_potential_for_electrons_eV_ang3": 100.0, "notes": ["In this method the undoped conduction band has another state 0.06 eV further into the gap than the edge that is followed, and so a narrower gap than is given."]}, "TASK, a meta-GGA made for band gaps": {"k_mesh": "3×3×3, through Γ", "spin": "It was run without spin.", "outcome": "Each dopant gives 1 free electron to the host's conduction band, or 2.0×10²⁰ cm⁻³.", "undoped_gap_eV": 0.785, "gap_change_eV": -0.019, "conduction_edge": {"shift_eV": -0.04, "weight_kept_percent": 98, "on_the_dopant_percent": 1.2, "split_between": [{"shift_eV": -0.114, "weight_percent": 23}, {"shift_eV": -0.018, "weight_percent": 75}]}, "valence_edge": {"shift_eV": -0.021, "weight_kept_percent": 100, "on_the_dopant_percent": 0.3}, "next_valleys": [{"band": "conduction", "at": "Γ", "from_the_edge_when_undoped_eV": -0.077, "change_eV": -0.037}, {"band": "conduction", "at": "0.81 of the way from Γ to X", "from_the_edge_when_undoped_eV": 0.439, "change_eV": -0.002}], "free_electrons": {"with_the_dopant": {"fermi_level_above_the_conduction_edge_eV": 0.186, "fermi_level_above_the_valence_edge_eV": 0.952, "absorption_edge's_rise_eV": 0.253, "optical_mass_in_electron_masses": 0.143, "unscreened_plasma_energy_eV": 1.4}, "undoped_in_a_uniform_background": {"gap_change_eV": -0.004, "fermi_level_above_the_conduction_edge_eV": 0.2, "absorption_edge's_rise_eV": 0.282, "optical_mass_in_electron_masses": 0.138, "unscreened_plasma_energy_eV": 1.42}, "undoped_with_rigid_bands": {"fermi_level_above_the_conduction_edge_eV": 0.199, "absorption_edge's_rise_eV": 0.286, "optical_mass_in_electron_masses": 0.138, "unscreened_plasma_energy_eV": 1.42, "states_at_the_fermi_level_per_eV_cm3": 1.6e+21}}, "band_at_the_fermi_surface": {"slope_over_the_undoped_band's": 0.97, "at_each_pair_of_k_points": [0.97, 0.96], "with_only_the_seven_nearest_put_down_to_the_array": 0.96, "with_the_array's_own_slowing": 0.94, "weight_kept_percent": 91, "on_the_dopant_percent": 2.3, "mostly_in_its_shell": "s", "on_the_replaced_atom_when_undoped_percent": 0.5}, "scattering_potential_for_electrons_eV_ang3": 120.0, "notes": ["In this method the undoped conduction band has another state 0.08 eV further into the gap than the edge that is followed, and so a narrower gap than is given."]}, "LAK, a meta-GGA made for gaps and bonding": {"k_mesh": "3×3×3, through Γ", "spin": "It was run without spin.", "outcome": "Each dopant gives 1 free electron to the host's conduction band, or 2.0×10²⁰ cm⁻³.", "undoped_gap_eV": 0.754, "gap_change_eV": -0.02, "conduction_edge": {"shift_eV": -0.039, "weight_kept_percent": 97, "on_the_dopant_percent": 1.2, "split_between": [{"shift_eV": -0.112, "weight_percent": 23}, {"shift_eV": -0.017, "weight_percent": 75}]}, "valence_edge": {"shift_eV": -0.019, "weight_kept_percent": 100, "on_the_dopant_percent": 0.3}, "next_valleys": [{"band": "conduction", "at": "Γ", "from_the_edge_when_undoped_eV": 0.032, "change_eV": -0.071}, {"band": "conduction", "at": "0.81 of the way from Γ to X", "from_the_edge_when_undoped_eV": 0.301, "change_eV": 0.003}], "free_electrons": {"with_the_dopant": {"fermi_level_above_the_conduction_edge_eV": 0.178, "fermi_level_above_the_valence_edge_eV": 0.913, "absorption_edge's_rise_eV": 0.13, "optical_mass_in_electron_masses": 0.157, "unscreened_plasma_energy_eV": 1.33}, "undoped_in_a_uniform_background": {"gap_change_eV": -0.003, "fermi_level_above_the_conduction_edge_eV": 0.194, "absorption_edge's_rise_eV": 0.163, "optical_mass_in_electron_masses": 0.15, "unscreened_plasma_energy_eV": 1.36}, "undoped_with_rigid_bands": {"fermi_level_above_the_conduction_edge_eV": 0.194, "absorption_edge's_rise_eV": 0.166, "optical_mass_in_electron_masses": 0.15, "unscreened_plasma_energy_eV": 1.36, "states_at_the_fermi_level_per_eV_cm3": 1.6e+21}}, "band_at_the_fermi_surface": {"slope_over_the_undoped_band's": 0.96, "at_each_pair_of_k_points": [0.96, 0.96], "with_only_the_seven_nearest_put_down_to_the_array": 0.95, "with_the_array's_own_slowing": 0.93, "weight_kept_percent": 89, "on_the_dopant_percent": 2.7, "mostly_in_its_shell": "s", "on_the_replaced_atom_when_undoped_percent": 0.5}, "scattering_potential_for_electrons_eV_ang3": 110.0}, "no_result": {"HSE06": "It wasn't run in this cell."}, "agreement": "The methods agree on the number of free carriers. At the undoped lattice the gap narrows in r²SCAN, TASK and LAK. Against the rigid bands', the optical mass changes by no more than 8% in r²SCAN, TASK and LAK."}, "run_times": ["PBEsol relaxation of a doped cell in VASP, 6 runs (64 atoms): 172 to 368 s each on 8 vCPUs (AMD EPYC, Intel Xeon).", "r²SCAN relaxation of a doped cell in VASP (64 atoms): 335 s on 16 vCPUs (AMD EPYC).", "r²SCAN relaxation of a doped cell in VASP, 2 runs (64 to 216 atoms): 872 to 3,732 s each on 32 vCPUs (AMD EPYC).", "r²SCAN bands of the doped cell in VASP (216 atoms): 1,714 s on 32 vCPUs (AMD EPYC).", "r²SCAN bands of the undoped cell in VASP (216 atoms): 1,289 s on 32 vCPUs (AMD EPYC).", "r²SCAN bands of the undoped cell with carriers in a uniform background in VASP (216 atoms): 2,366 s on 32 vCPUs (AMD EPYC).", "TASK bands of the doped cell in VASP (216 atoms): 1,177 s on 32 vCPUs (AMD EPYC).", "TASK bands of the undoped cell in VASP (216 atoms): 1,925 s on 32 vCPUs (AMD EPYC).", "TASK bands of the undoped cell with carriers in a uniform background in VASP (216 atoms): 2,578 s on 32 vCPUs (AMD EPYC).", "LAK bands of the doped cell in VASP (216 atoms): 2,952 s on 32 vCPUs (AMD EPYC).", "LAK bands of the undoped cell in VASP (216 atoms): 1,874 s on 32 vCPUs (Intel Xeon).", "LAK bands of the undoped cell with carriers in a uniform background in VASP (216 atoms): 1,687 s on 32 vCPUs (Intel Xeon).", "r²SCAN stress of the doped cell in VASP (216 atoms): 4,126 s on 32 vCPUs (AMD EPYC).", "r²SCAN stress of the undoped cell in VASP (216 atoms): 2,072 s on 32 vCPUs (AMD EPYC)."]}